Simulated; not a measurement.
{"formula": "Ba2Sr2Ca15", "space_group": "R-3m", "property": "magnetic ground state among collinear orders", "method": {"name": "r²SCAN", "program": "dft", "known_error": "On metals with no moment on V to Ni or in an f shell in our tests, it told rightly whether a magnet has a net moment or is an antiferromagnet in 4 of 7, gave moments to 7 of 18 that have no magnetic order, and made weak magnets' moments several times too large. Its competing phases and elements may have used any of our builds. Put on one zero, their energies agreed within 0.13 meV per atom in nine of ten, but about one magnetic run in fifty ended in another state."}, "notes": ["The moments are spins alone, and a site's is that within a sphere whose radius is about 0.4 of its atom's shortest bond.", "A label such as Ca1 counts that element's sites, in the structure's order.", "The polarisation is averaged over about 0.1 eV."], "caution": "Some of these results are doubtful; see the notes after them.", "structure": {"cell": {"a": 13.026, "c": 19.313}, "sites": [["Ba", "6c", 0, 0, 0.3354], ["Sr", "6c", 0, 0, 0.0997], ["Ca", "9d", 0.5, 0, 0.5], ["Ca", "18f", 0.3011, 0, 0], ["Ca", "18h", 0.1635, 0.8365, 0.485]], "relaxed_in": "r²SCAN", "starting_structure": "a calculated one from the Alexandria database"}, "values": {"magnetic_order": "ferromagnetic", "kind_of_order_is_decided_in_this_method": false, "net_moment_μB_per_formula_unit": 0.8, "magnetisation_T": 0.01, "site_moments_μB": {"Ba": 0.07, "Sr": 0.07, "Ca1": -0.03}, "spin_polarisation_at_fermi_level_percent": 1, "list_of_orders": [{"order": "parallel spins", "energy_meV_per_magnetic_atom": 0}, {"order": "no moments", "energy_meV_per_magnetic_atom": 40}]}, "ground_state": {"method": "r²SCAN", "program": "dft", "energy_above_hull_meV_per_atom": 75}, "notes_on_the_results": {"notes": ["By their coarse meshes of k-points, the list's energies can be several meV off.", "The magnetic order is undecided, since no order with opposed spins was tried. The values are for parallel spins. DFT often gives a metal weak moments that the real one lacks, so this one's may not be real.", "This is the lowest state found from two collinear starts. The list's distances and energies, per Ba or Sr atom, are from rougher runs with fewer k-points, on the structure relaxed from parallel spins. With the two compared states relaxed and with the full k-points, the best other state lies 42 meV per Ba or Sr atom higher."]}}